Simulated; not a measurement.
{"formula": "CsCaBr3", "space_group": "Pm-3m", "property": "electronic permittivity and Born charges", "method": {"name": "HSE06 perturbation theory, with the ions held, on the structure from r²SCAN+rVV10", "program": "dft", "known_error": "In our tests of HSE06 on 19 crystals without moments, the electronic permittivity was typically 2% from the measured one, and at worst 35% too low."}, "notes": ["The indices and the reflectance, at normal incidence, hold well below the gap and above the vibrations, and the polarisability is by Clausius and Mossotti's relation.", "Tensors have x along a and y in the plane of a and b, and a Born tensor is that of the atom at its site's listed position, with a row for each direction of the field.", "The structure's stability wasn't tested in HSE06.", "The remaining notes are on the crystal's structure and ground state.", "The gap of a halide in r²SCAN+rVV10 is typically 25 to 35% too narrow, by our tests."], "values": {"electronic_permittivity": 2.87, "refractive_index": 1.69, "principal_refractive_indices": [1.695, 1.695, 1.695], "birefringence": 0.0, "reflectance_below_the_gap": 0.066, "electronic_polarisability_Å3_per_formula_unit": 16.6, "electronic_permittivity_tensor": [[2.87, 0, 0], [0, 2.87, 0], [0, 0, 2.87]], "born_charges_e": [{"site": "Cs", "mean": 1.33}, {"site": "Ca", "mean": 2.42}, {"site": "Br", "mean": -1.25, "tensor": [[-1.96, 0, 0], [0, -0.9, 0], [0, 0, -0.9]]}]}, "structure": {"cell": {"a": 5.656}, "sites": [["Cs", "1a", 0, 0, 0], ["Ca", "1b", 0.5, 0.5, 0.5], ["Br", "3c", 0, 0.5, 0.5]], "relaxed_in": "r²SCAN+rVV10", "starting_structure": "a calculated one from the Materials Project"}, "ground_state": {"method": "r²SCAN+rVV10", "program": "dft", "energy_above_hull_meV_per_atom": 0, "magnetic_order": "none"}, "run_times": {"this_property": ["HSE06 single point (5 atoms, 3×3×3 k-mesh): 3 s on 16 vCPUs (AMD EPYC).", "HSE06 DFPT permittivity and Born charges with their ground state (5 atoms, 3×3×3 k-mesh, further k-points of its own for the field's response): 12 s on 16 vCPUs (AMD EPYC).", "Together these used 4.0 vCPU-minutes."]}}